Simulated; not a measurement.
{"formula": "CaPd4AuSn2", "space_group": "R-3m", "property": "Bader charges", "method": {"name": "r²SCAN, with Bader's analysis of the density", "program": "our DFT code", "known_error": "In our tests on over 100 crystals, our DFT code's and VASP's mean charges of an element differed by 0.01 e in the median, and by about 0.3 e at most, in perchlorates, where our DFT code's match a calculation with all the electrons."}, "notes": ["Sites are numbered by element in the order of the structure's list, and are given only where an element's atoms differ by 0.05 e or more.", "A Bader charge is not an oxidation state: in a salt it's usually smaller, and in an alloy it also counts how the atoms share the space.", "Our own script averages the atoms' charges, and gives any maximum of the density on a bond between two like atoms of a non-metal or metalloid to those atoms.", "Electrons between the atoms, as in an electride, count as an atom's unless the density has a maximum there.", "The values leave out spin–orbit coupling."], "structure": {"cell": {"a": 4.627, "c": 23.272}, "sites": [["Ca", "3a", 0, 0, 0], ["Pd", "6c", 0, 0, 0.1261], ["Pd", "6c", 0, 0, 0.3841], ["Au", "3b", 0, 0, 0.5], ["Sn", "6c", 0, 0, 0.248]], "relaxed_in": "r²SCAN", "starting_structure": "a calculated one from the Alexandria database"}, "values": {"mean_charges_e": {"Ca": 1.34, "Pd": -0.49, "Au": -0.28, "Sn": 0.46}, "charges_of_unlike_sites_e": {"Pd1": -0.36, "Pd2": -0.63}, "mean_basin_volumes_Å3": {"Ca": 11.9, "Pd": 18.8, "Au": 18.5, "Sn": 19.0}}, "ground_state": {"method": "r²SCAN", "program": "our DFT code", "energy_above_hull_meV_per_atom": 107, "magnetic_order": "none"}, "run_times": {"this_property": ["Our DFT code, r²SCAN single point with Bader charges (8 atoms, 784 k-points): 37 s on 4 vCPUs (Intel Xeon)."]}}